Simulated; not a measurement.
{"formula": "Nb4Co4Si7", "space_group": "I4/mmm", "property": "Bader charges", "method": {"name": "r²SCAN, with Bader's analysis of the density", "program": "our DFT code", "known_error": "In our tests on over 100 crystals, our DFT code's and VASP's mean charges of an element differed by 0.01 e in the median, and by about 0.3 e at most, in perchlorates, where our DFT code's match a calculation with all the electrons."}, "notes": ["Sites are numbered by element in the order of the structure's list, and are given only where an element's atoms differ by 0.05 e or more.", "A Bader charge is not an oxidation state: in a salt it's usually smaller, and in an alloy it also counts how the atoms share the space.", "Our own script averages the atoms' charges, and gives any maximum of the density on a bond between two like atoms of a non-metal or metalloid to those atoms.", "Electrons between the atoms, as in an electride, count as an atom's unless the density has a maximum there."], "values": {"mean_charges_e": {"Nb": 1.01, "Co": -0.71, "Si": -0.17}, "charges_of_unlike_sites_e": {"Si1": -1.09, "Si2": -0.28, "Si3": 0.28, "Si4": -0.05}, "mean_basin_volumes_Å3": {"Nb": 13.8, "Co": 11.7, "Si": 13.0}}, "structure": {"cell": {"a": 12.49, "c": 4.948}, "sites": [["Nb", "8h", 0.3659, 0.3659, 0], ["Nb", "8i", 0.1916, 0, 0], ["Co", "16k", 0.1487, 0.6487, 0.25], ["Si", "4e", 0, 0, 0.2508], ["Si", "8h", 0.2092, 0.2092, 0], ["Si", "8i", 0.4054, 0, 0], ["Si", "8j", 0.2007, 0.5, 0]], "relaxed_in": "r²SCAN", "starting_structure": "a calculated one from the Materials Project"}, "ground_state": {"method": "r²SCAN", "program": "our DFT code", "energy_above_hull_meV_per_atom": 0, "magnetic_order": "none"}, "run_times": {"this_property": ["Our DFT code, r²SCAN single point with Bader charges (30 atoms, 320 k-points): 34 s on 16 vCPUs (AMD EPYC)."]}}